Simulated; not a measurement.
{"formula": "K3AlF6", "space_group": "I4/m", "property": "relaxed structure and ground state", "method": {"name": "LDA", "program": "dft", "in_general": "The crystal is relaxed with density functional theory in a plane-wave PAW code, using LDA, the local density approximation, with spin. DFT starts from a learned potential's guess (PET-MAD or PET-OMat) where that lies near the starting structure, and from the starting structure too where the guess goes far. A few collinear magnetic orders are tried wherever a moment survives, and the relaxation keeps the starting symmetry unless such an order lowers it. All this is at 0 K, for perfectly ordered crystals, without zero-point energy, spin–orbit coupling, a Hubbard U or long-range dispersion forces.", "caveats": ["Its PAW files were made for PBE, and in tests two programs' LDA formation energies typically differed by 0.01 eV per atom, and by 0.02 in oxides.", "This is β-K₃AlF₆, which is stable only when hot. The form at room temperature is a far larger superstructure, with other rotations of the AlF₆ octahedra."]}, "values": {"volume_Å3_per_atom": 14.04, "density_g_per_cm3": 3.05, "formation_energy_eV_per_atom": -3.405, "band_gap_eV": 6.85, "least_direct_gap_eV": 6.85, "magnetic_order": "none"}, "structure": {"cell": {"a": 12.937, "c": 8.39}, "sites": [["K", "2a", 0, 0, 0], ["K", "4d", 0, 0.5, 0.25], ["K", "8h", 0.2383, 0.4088, 0], ["K", "16i", 0.1035, 0.2206, 0.2311], ["Al", "2b", 0, 0, 0.5], ["Al", "8h", 0.0908, 0.6955, 0], ["F", "4e", 0, 0, 0.2885], ["F", "8h", 0.0372, 0.3614, 0], ["F", "8h", 0.0297, 0.8183, 0], ["F", "8h", 0.1479, 0.5716, 0], ["F", "8h", 0.2169, 0.7568, 0], ["F", "8h", 0.3741, 0.5628, 0], ["F", "16i", 0.0926, 0.6968, 0.2152]], "relaxed_in": "LDA", "starting_structure": "a calculated one from the Materials Project", "before_relaxation": {"space_group": "I4/m", "cell": {"a": 13.239, "c": 8.56}, "sites": [["K", "2a", 0, 0, 0], ["K", "4d", 0, 0.5, 0.25], ["K", "8h", 0.2368, 0.412, 0], ["K", "16i", 0.1064, 0.2148, 0.226], ["Al", "2b", 0, 0, 0.5], ["Al", "8h", 0.0927, 0.6957, 0], ["F", "4e", 0, 0, 0.2902], ["F", "8h", 0.0385, 0.3467, 0], ["F", "8h", 0.0479, 0.8236, 0], ["F", "8h", 0.1353, 0.5682, 0], ["F", "8h", 0.2222, 0.7432, 0], ["F", "8h", 0.3762, 0.5618, 0], ["F", "16i", 0.0942, 0.6976, 0.2126]]}}, "notes_on_the_results": {"notes": ["Relaxed K₃AlF₆: space group I4/m, 50 atoms in the primitive cell, 14.04 Å³ per atom, 3.05 g/cm³", "Neighbours: K1 has 6 F (4 at 2.38 and 2 at 2.42 Å) [KF₆ octahedron]. K2 has 12 F (4 at 2.80, 4 at 2.83 and 4 at 2.99 Å) [KF₁₂ cuboctahedron]. K3 has 7 F at 2.41 to 2.67 Å [distorted KF₇ pentagonal bipyramid]. K4 has 11 F at 2.62 to 3.30 Å. Al1 and Al2 have 6 F at 1.77 to 1.82 Å [AlF₆ octahedron]. F1 and F4 have 1 Al at 1.77 Å and 5 K (1 at 2.41 to 2.42 and 4 at 2.85 to 3.19 Å). F2 and F7 have 1 Al at 1.81 Å and 5 K at 2.45 to 3.07 Å. F3 and F5 have 1 Al at 1.77 to 1.81 Å and 5 K (3 at 2.38 to 2.65 and 2 at 3.11 to 3.30 Å). F6 has 1 Al at 1.82 Å and 4 K (1 at 2.61, 2 at 2.62 and 1 at 2.66 Å). The shortest K–Al distance is 3.36 Å and K–K 3.42 Å.", "Formation energy: −3.405 eV per atom, from bcc K (space group Im-3m), fcc Al (space group Fm-3m) and F₂ molecules.", "Magnetism: no moments survive from a start with parallel spins.", "Band gap (LDA): 6.85 eV, direct, at Γ. The valence bands are as high at the zone-boundary point k = (1, 0, 0), to within 0.01 eV. Here k is in the reciprocal axes of the conventional cell."]}, "run_times": {"this_calculation": ["The learned potential PET-MAD, first guess at the structure, which DFT may not use (50 atoms): 13 s on 4 vCPUs (Intel Xeon).", "LDA single point, 2 runs (50 atoms): 9 s (48 k-points) and 22 s (3×3×3 k-mesh, spin-polarised) on 16 vCPUs.", "LDA relaxation (50 atoms, 3×3×3 k-mesh, 6 steps): 9 s on 16 vCPUs (AMD EPYC).", "LDA single point with band energies, 2 runs (50 atoms, 3×3×3 k-mesh): 19 s (bands at 26 k-points) and 25 s (bands at 36 k-points) on 16 vCPUs (AMD EPYC).", "Together these used 23 vCPU-minutes."]}}